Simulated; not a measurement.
{"formula": "ZrSiO4", "space_group": "I4_1/a", "property": "point defect", "of": {"defect": "Al on Zr's site"}, "method": {"name": "r²SCAN supercell at one k-point, searched from several starting structures in PBEsol, corrected for its size, and set against HSE06's band edges", "program": "VASP 6.6.1, with our DFT code for the band edges and the permittivity, and pydefect 0.10.1 for the correction", "known_error": "Twenty-four acceptors' levels were 0.26 eV from measured ones on average, and mostly too deep, and localised holes were up to 0.8 eV too deep; formation energies were 0.5 eV off for Schottky and Frenkel pairs, nearly all in halides, and a like calculation of neutral oxygen vacancies was 0.8 eV off."}, "notes": ["Charges from +3 to −1 were calculated, in a supercell of 96 atoms whose images lie 9.5 Å apart. There, at one mean-value k-point, away from Γ, VASP relaxed 13 defect structures with PBEsol, and then, with r²SCAN, the best at each charge that the defect held. A relaxation stops, often at its first step in the second functional, once it is predicted to gain under 4 meV more in the first or 8 meV in the second, and that gain is counted. One that runs out of steps may have up to 50 meV left. The size correction (after Kumagai and Oba) uses a static permittivity of 13.6 to 15.6 by axis.", "This Al has no valence electron left to give once the defect's charge is −1, so at +1 the further holes are on the host's atoms, some of which may have formed a new bond. Only the nearest neighbours are listed, so longer bonds may be left out. HSE06 often makes so wide a gap too narrow, by a few tenths of an eV or, in the widest, by over 2 eV, so levels may lie further from one edge or both than is given, and one just inside the true gap may be missed. The edges' error also passes into the formation energies of charged states, and of those with a shallow or localised carrier.", "The remaining notes are on the crystal's structure and ground state.", "The measured crystal that matches it was made under high pressure, and may be only metastable at normal pressure.", "A real form can lie above another if it is made at high pressure or temperature. DFT can also misrank two forms, as r²SCAN puts rutile above anatase, and hcp Co above bcc.", "The gap in r²SCAN is typically 20 to 30% too narrow, by our tests."], "caution": "Some of these results are doubtful; see the notes after them.", "structure": {"origin_choice": 2, "cell": {"a": 4.739, "c": 10.534}, "sites": [["Zr", "4a", 0, 0.25, 0.125], ["Si", "4b", 0, 0.25, 0.625], ["O", "16f", 0.1569, 0.0087, 0.2977]], "relaxed_in": "r²SCAN", "starting_structure": "a measured one from the Crystallography Open Database"}, "values": {"host_band_gap_eV": 5.98, "stable_charges": [1, 0, -1], "further_charges_may_be_stable": true, "transition_levels": [{"charges": "+1/0", "above_valence_band_eV": null, "below_conduction_band_eV": null}, {"charges": "0/-1", "above_valence_band_eV": 1.27, "below_conduction_band_eV": 4.71, "kind": "hole localised at the defect"}], "formation_energy_with_fermi_level_at_valence_band_top_eV": {"+1": 3.18, "0": 3.65, "-1": 4.91}, "formation_energy_with_fermi_level_in_mid_gap_eV": 1.92, "growth_for_these_energies": {"favours_the_defect": "most", "chemical_potentials_from_elements_at_0_K_eV": {"Al": -6.64, "Zr": -9.03}, "in_equilibrium_with": ["the phases into which the crystal would decompose, in its place", "O₂ gas at 1000 K and 1 bar", "solid SiO₂ from the Materials Project", "solid Al₂SiO₅ from the Materials Project"]}, "unpaired_electrons": {"+1": 0, "0": 1, "-1": 0}, "capture_of_a_carrier": {"charge_before": 0, "captures": "electron", "zero_phonon_line_eV": 4.71, "relaxation_energy_eV": 1.11, "mean_phonon_energy_meV": 77, "huang_rhys_factor": 14.4, "classical_barrier_to_nonradiative_capture_eV": 2.94, "emission_peak_if_radiative_eV": 3.61, "emission_width_at_300_K_eV": 0.72}}, "ground_state": {"method": "r²SCAN", "program": "our DFT code", "energy_above_hull_meV_per_atom": 69, "magnetic_order": "none"}, "notes_on_the_results": {"notes": ["Aligned by the mean electrostatic potential, HSE06's valence-band top lies 0.83 eV below r²SCAN's, and its conduction-band bottom 0.41 eV above r²SCAN's, whose gap is 4.74 eV with the supercell's settings. Unless it is said below, a deep level stays put while those edges move, so its depth changes by that edge's shift.", "The level (+1/0) isn't settled, since if the localised hole comes out too deep, it comes out too near the valence band. The crossing (+1/−1) doesn't depend on that, and lies 0.87 eV above the valence-band top. At the level (0/−1) the hole is localised on a single O (one with 1 Al, 1 Si and 1 Zr neighbours). Its energy is taken from the orbital that it empties, in the distorted cell with that orbital filled, since r²SCAN would spread it out, and moves with the valence-band top from r²SCAN to HSE06.", "At a charge of −1, it has 8 O at 2.01 to 2.33 Å, where Zr had 8 O at 2.15 to 2.27 Å. At a charge of +1, it has 5 O at 1.84 to 1.99 Å, where Zr had 8 O at 2.15 to 2.27 Å (of which 3 O are now 2.48 to 2.85 Å away), and lies 0.6 Å off the site, and one O atom has moved 0.9 Å off its site. At a charge of 0 the defect has the localised hole. 72% of its orbital is on one O, with 7% on another O nearby. The first O's bond to Si, of 1.65 Å, lengthens by 0.07 Å, its bond to Al, of 2.01 Å, lengthens by 0.41 Å, and its bond to Zr, of 2.28 Å, lengthens by 0.10 Å.", "These energies put the crystal 28 meV per atom above its competing phases of other formulas, which is within the functional's error, so it is taken as level with them, which narrows the chemical potentials' range or fixes them.", "At a charge of 0 the defect can capture an electron from the conduction-band bottom, which frees 4.71 eV. The atoms then move, by 3.4 amu^½ Å in mass-weighted distance, and give 1.11 eV to phonons, so the emission peaks at 3.61 eV. Of that relaxation, 0.34 eV is the correction for the cell's size, mostly for the ions' polarisation beyond it. The motion and its forces are only those within the cell. By the forces that set off that motion, the phonons' mean energy is 77 meV, and so the Huang–Rhys factor is 14. That makes the band 0.69 eV wide at half its height in the cold, and 0.72 eV at 300 K. The two states' parabolas cross 2.9 eV up, which is the classical barrier to capture without light. Any error in HSE06's gap passes into these energies. Stiff modes rule the phonons' mean energy, so the Huang–Rhys factor is a lower bound. The electron is taken from its band's edge, though by this method it first traps itself in this crystal, by 0.70 eV, which would lower the zero-phonon line by as much. In our tests in GaN, this method's emission peaks were 0.15 to 0.9 eV too low.", "These further numbers aren't settled. A state at a charge of +2 isn't counted, since this method can't put a further, loosely held hole on the same footing as the trapped first one. If it is counted, then by r²SCAN's own states, at +3, +2, +1, 0 and −1, without the trapped one, (+2/+1) lies 0.62 eV above the valence-band top.", "By this method a hole also traps itself in the perfect crystal, by 0.44 eV, so no more than the rest of its depth binds it to the defect.", "These numbers aren't settled, and are only for information. Counted from the valence-band top, the runs put the level (+1/0) at 0.47 eV.", "O₂ is taken as no richer than at 1000 K and 1 bar, and all else is at 0 K. With the Fermi level less than 1.06 eV below the conduction-band bottom its energy is below zero, so it would form until it had pushed the Fermi level back.", "The remaining notes are on the crystal's structure and ground state.", "The crystal lies 69 meV per atom above another structure of this formula, a measured one (COD 9005518) in space group I4_1/amd."]}, "run_times": {"this_property": ["Our DFT code, r²SCAN single point (12 atoms, 75 k-points): 5 s on 4 vCPUs (AMD EPYC).", "Our DFT code, HSE06 single point with band energies (12 atoms, 4×4×4 k-mesh, bands at 2 k-points): 21 s on 16 vCPUs (AMD EPYC).", "Our DFT code, r²SCAN single point with band energies (12 atoms, 147 k-points, bands at 4 k-points): 6 s on 4 vCPUs (AMD EPYC).", "Our DFT code, r²SCAN DFPT Γ-point phonons, permittivity and Born charges with their ground state (12 atoms, 75 k-points, further k-points of its own for the field's response): 12 s on 16 vCPUs (AMD EPYC).", "pydefect, finite-size charge corrections, 22 runs: 2 to 5 s each on 4 vCPUs (AMD EPYC), summing to 66 s.", "Its runs, timed or not, include those on the perfect crystal, and any on an element, but not those behind its hull of competing phases."]}}